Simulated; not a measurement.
{"formula": "AgBr", "space_group": "Fm-3m", "property": "lattice thermal conductivity", "of": {"temperature_K": 600}, "method": {"name": "the phonons' Boltzmann equation with three-phonon, four-phonon and isotope scattering, and wave-like tunnelling between branches, on forces from r²SCAN", "program": "The DFT code, phono3py 4.13 and FourPhonon 1.3, with our own scripts for the force constants", "known_error": "In our tests near 300 K, some in PBEsol, crystals that were too anharmonic for this method or had imaginary modes came out at 0.3 to 4 times the measured value."}, "notes": ["Wavevectors q are in the reciprocal axes of the conventional cell.", "The remaining notes are on the crystal's structure and ground state.", "r²SCAN puts Cu's and Ag's filled d levels too high, so such a compound's gap is typically 1 to 2 eV too narrow, and can close."], "caution": "Some of these results are doubtful; see the notes after them.", "values": {"conductivity_W_per_m_K": null}, "structure": {"cell": {"a": 5.786}, "sites": [["Ag", "4a", 0, 0, 0], ["Br", "4b", 0.5, 0.5, 0.5]], "relaxed_in": "r²SCAN", "starting_structure": "a measured one from the Crystallography Open Database"}, "measured": ["The measured thermal conductivity of the lattice is 1.1 W/(m K), at room temperature (quoted by Knoop, thesis, 2022).", "Defects scatter too, so a real sample's value tends to lie below a perfect crystal's."], "ground_state": {"method": "r²SCAN", "program": "dft", "energy_above_hull_meV_per_atom": 0, "magnetic_order": "none"}, "notes_on_the_results": {"notes": ["The conductivity isn't settled, since in displacements as large as thermal motion's at 600 K the cubic forces are 52.4% of the harmonic ones, and we trust force constants of the lattice at rest only up to 30%. The fitted force constants give no imaginary phonon.", "Its phonons' widths are on average 59.2% of their frequencies, counting none as over 100%, where we trust this perturbation theory only up to 8%. Without four-phonon scattering, whose calculated rates are unsure once they are so high, the mean width would be 37.2%. The solution itself came to 0.34 W/(m K), as a mean over directions. That and the figures below may be far off, and count as no values. In our tests, crystals that were too anharmonic mostly came out at 0.4 to 0.9 times their measured conductivities, but CuI at 4 times. The force constants were fitted to the forces in 72 randomly displaced supercells, with Born charges found by perturbation theory with r²SCAN.", "The heat capacity is 1.71 MJ/(m³ K). In displacements as large as classical thermal motion's, the cubic forces are 52% of the harmonic ones. The strongest bonds set that figure, which says little of a loosely held atom. Over all the modes, most of which carry little heat, the phonons' widths are on average 59.2% of their frequencies, and would be 37.2% without four-phonon scattering. Four-phonon collisions make 37% of the scattering of those that carry the heat.", "Half of the heat is carried by phonons below 39 cm⁻¹, and nine tenths below 86, in a spectrum that reaches 130. Half is carried by free paths of over 0.62 nm, in modes that hold 6.3% of the heat capacity. Half is carried by phonons that are faster than 1.5 km/s, and half by those that live longer than 0.41 ps. These medians follow whichever modes still carry the heat, so more scattering can raise them.", "By frequency, in steps of 10 cm⁻¹ from zero, the shares of the heat are 6, 16, 14, 16, 11, 9, 10, 5, 4 and 4%, with 4% above 100. By branch, counted from the lowest at each wavevector, they are 22, 27, 35, 7, 7 and 1%.", "These are the 8 modes with the largest shares of the heat on this mesh of 9,261 wavevectors, each with its number of equivalent wavevectors, its frequency, speed and lifetime, and their joint share: branch 3 at q = (1/21, 1/21, 1/21), ×8, 14 cm⁻¹, 2.9 km/s, 8.2 ps, 5.0%; branch 3 at q = (1/7, 1/21, 1/21), ×24, 28 cm⁻¹, 3.0 km/s, 1.2 ps, 1.7%; branch 3 at q = (2/21, 2/21, 0), ×12, 23 cm⁻¹, 2.9 km/s, 2.4 ps, 1.7%; branch 3 at q = (2/21, 0, 0), ×6, 18 cm⁻¹, 3.2 km/s, 2.9 ps, 1.5%; branch 1 at q = (2/21, 0, 0), ×6, 6 cm⁻¹, 1.1 km/s, 23 ps, 1.3%; branch 2 at q = (2/21, 0, 0), ×6, 6 cm⁻¹, 1.1 km/s, 23 ps, 1.3%; branch 3 at q = (1/7, 1/7, 1/21), ×24, 35 cm⁻¹, 2.7 km/s, 1.1 ps, 1.1%; branch 1 at q = (1/21, 1/21, 1/21), ×8, 7 cm⁻¹, 1.4 km/s, 7.9 ps, 1.1%. The modes nearest Γ also stand for the longer waves that the mesh misses, so their shares, and those of the lowest frequencies, depend on the mesh. The four-phonon rates are sampled at random, so the lifetime and share of a mode that is scattered mostly that way can be far off.", "It would be 36% higher without four-phonon scattering, the same with one isotope of each element, and the same by relaxation times, which treat every collision as resisting the flow. Tunnelling between modes gives 46% of it, or 0.15 W/(m K), which is left out of the shares of the heat above. Our own correction for the longest sound waves, which phono3py's mesh samples poorly, gives 3% of the conductivity. In grains of 100 nm, whose walls scatter every phonon, it is 0.33 W/(m K), or 97% as much. Of the heat in those grains, tunnelling aside, half is carried below 39 cm⁻¹ and nine tenths below 87, and the lowest three branches carry 84%. Tunnelling isn't calculated again for the mean values without four-phonon scattering, with one isotope of each element and in grains, but is held at 0.15 W/(m K).", "By the fitted force constants, the lowest optical mode at Γ is 83 cm⁻¹, with 57% of its kinetic energy on Br and 43% on Ag; and the lowest mode of the waves that double the cell, at X, is 30 cm⁻¹, moving the atoms mostly across the wavevector, with 75% of its kinetic energy on Ag and 25% on Br. Under 40 cm⁻¹ the fit can be off by tens of cm⁻¹, and can hide a weak instability.", "At 600 K its phonons are strongly damped. Heat then also shifts their frequencies, which is left out, and can change the value by a third or more.", "A separate calculation of its harmonic spectrum, by frozen waves, found no imaginary mode at its own wavevectors."]}, "run_times": {"this_property": ["Drawing of randomly displaced supercells: 1 s on 4 vCPUs (AMD EPYC).", "r²SCAN single point, 62 runs: from 10 s (18 atoms, 16 k-points) to 31 s (28 atoms, 12 k-points) on 4 vCPUs, summing to 19 min.", "r²SCAN single point, 14 runs: from 11 s (32 atoms, 12 k-points) to 20 s (30 atoms, 3×3×3 k-mesh) on 16 vCPUs (AMD EPYC), summing to 3.5 min.", "r²SCAN DFPT permittivity and Born charges with their ground state (2 atoms, 6×6×6 k-mesh, further k-points of its own for the field's response): 9 s on 4 vCPUs (AMD EPYC).", "phono3py and FourPhonon, phonon Boltzmann transport with three-phonon scattering and randomly sampled four-phonon processes, after a fit of force constants to given forces (2 atoms, 9,261 three-phonon q-points): 93 s on 16 vCPUs (Intel Xeon).", "Together these used 2.6 vCPU-hours."]}}